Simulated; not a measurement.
{"formula": "LaGaO3", "space_group": "R-3c", "property": "barrier to an ion's migration", "of": {"ion": "La", "charge": 3, "mechanism": "interstitial", "path": "the easiest"}, "method": {"name": "r²SCAN in a supercell, on paths from nudged elastic bands in the learned potential PET-MAD", "program": "The DFT code, with UPET 0.3.1 and ASE 3.30 for the paths", "known_error": "For insulators' own interstitials we have compared only four barriers with measurements, and plain r²SCAN was 0.2 to 0.4 eV too low for F in three fluorites, and 0.06 for Ag in AgBr."}, "notes": ["The barrier is the least energy, above the lowest form of one isolated interstitial, at which the hops that were found join into an endless path. The energy to make the interstitial, its binding to other defects, and zero-point motion are left out.", "The potential's own values and the hops' lengths come from structures that the learned potential PET-MAD relaxed and DFT didn't. The potential was trained on r²SCAN, and has no notion of charge.", "Within one search, any second potential only recalculates the energies, with no atom moved, and its figures aren't given here.", "Fixed settings of the search for hops, unless a run says otherwise: BFGS relaxes the defect's forms to 0.015 eV/Å or for 150 steps, whichever comes first. A band starts with 5 to 9 images between its ends, and has springs of 1 eV/Å² and the improved tangent. FIRE moves it to 0.3 eV/Å or for 25 steps, and then, with its top image climbing and looser limits for the others, to 0.04 eV/Å or for 80 steps. A band that passes a resting place is split there. A top image that hasn't settled is then moved on its own, by BFGS. A hop is given up if its ends relax to other places, if over 0.12 eV/Å is left on its top image, or if an atom jumps over 2.2 Å between images. In a larger cell BFGS relaxes each form and saddle to 0.01 eV/Å or for 110 steps, with a saddle kept from moving along its band. Any band still running 120 minutes into the search is stopped, and so is any relaxation at 180 minutes.", "Fixed settings of DFT's correction of a hop: it takes up to 10 quasi-Newton steps, which start from the potential's force constants and move no atom over 0.2 Å. They end once the next is predicted to change the energy by under 0.02 eV, or 0.06 after the last that is allowed, and that change is added. A saddle whose first forces reach 0.15 eV/Å (rms) is also tested by a step off it.", "The remaining notes are on the crystal's structure and ground state.", "The gap in r²SCAN is typically 20 to 30% too narrow, by our tests."], "caution": "Some of these results are doubtful; see the notes after them.", "values": {"barrier_eV": 0.45, "path_crosses_the_crystal": "along ⟨2 −2 1⟩, or along a like direction in a separate row", "hops_calculated_in_DFT": [{"between": "form A and form B", "atoms_move_by_Å": [1.3, 1.03], "saddle_above_the_lowest_form_eV": 0.45}, {"between": "form A and form B", "atoms_move_by_Å": [1.3, 0.77], "saddle_above_the_lowest_form_eV": 0.45}], "energy_above_the_lowest_form_eV": {"form A": 0.0, "form B": 0.45}, "by_the_learned_potential_alone": {"barrier_without_size_correction_eV": null, "energies_along_the_limiting_hop_without_size_correction_eV": [0.0, 0.14, 0.41, 0.53, 0.51, 0.5, 0.46], "limiting_hop_bows_by_Å": 0.1}}, "structure": {"cell": {"a": 5.531, "c": 13.351}, "sites": [["La", "6a", 0, 0, 0.25], ["Ga", "6b", 0, 0, 0], ["O", "18e", 0.4389, 0, 0.25]], "relaxed_in": "r²SCAN", "starting_structure": "a calculated one from the Materials Project"}, "ground_state": {"method": "r²SCAN", "program": "dft", "energy_above_hull_meV_per_atom": 0, "magnetic_order": "none"}, "notes_on_the_results": {"notes": ["The supercell has 80 atoms and repeats every 11.0 Å, with the crystal's lattice held. The interstitial is made by adding La³⁺, against a uniform background charge, so no polaron goes with it. A real interstitial may take a lower charge than that.", "In PET-MAD the perfect supercell is slightly unstable: relaxed from small random shifts, its atoms end up to 0.36 Å from their sites, and its energy falls by 0.7 meV per atom, or 0.06 eV in all. The hops are those of the distorted supercell, with one of each kind standing for the rest.", "As the potential relaxes it in this supercell, without DFT, the interstitial can rest in several forms. Form A is a pair of La atoms 2.61 Å apart, in place of one on a site of La. Form B, which is 0.46 eV higher, is at (0.11, 0.29, 0.38), with 5 O at 2.17 to 2.50 Å and 2 Ga at 2.61 to 2.87 Å.", "The limiting hop runs uphill nearly all the way, so the barrier is the interstitial's own energy at its upper end, from which it has next to no barrier against falling back.", "The barrier isn't corrected for the strain between the defect and its periodic copies, which is often worth 0.1 eV. The potential's correction, from a cell of 320 atoms (15.6 Å), wasn't applied, since its energies, on structures that it relaxed and DFT didn't, shift there against each other by up to 0.34 eV, which is more than strain would explain, so the cell's size may matter more than usual.", "Where the potential has the limiting hop's saddle, the La that moves farthest has 5 O at 2.24 to 2.45 Å, 2 more O at 2.68 to 2.84 Å and 4 Ga at 2.91 to 3.09 Å (of the other atoms the nearest is La, at 2.72 Å). If its nearest O at the saddle had stayed where they are in the perfect crystal, they would be 1.95 to 2.64 Å away.", "On the potential's interstitial and saddle, r²SCAN found forces of 0.25 eV/Å (rms). Relaxing them in r²SCAN moved atoms by up to 0.14 Å. That took 1 step for the interstitial and 2 steps for the saddle.", "No barrier is given for all three directions, since the search in the learned potential failed to reach the saddle of a hop that may decide the barrier, and a second search, in PET-OMat, gave no sound path either.", "The potential's own barrier has no value, since the interstitial's forms shift against each other by 0.19 eV between supercells of 80 and 320 atoms. Taken as they stand, its energies give 0.53 eV in this supercell.", "The search follows a limited number of forms and hops, and can miss a lower path. Of 11 candidate hops, 5 were followed to a saddle, and 1 of those proved to be several hops in a row."]}, "run_times": {"this_property": ["The learned potential PET-MAD, relaxations and nudged elastic bands for an interstitial's hops (81 atoms, at least 5 paths, minima and saddles relaxed again with 321 atoms): 27 min on 16 vCPUs (AMD EPYC).", "The learned potential PET-MAD, finite-difference Hessian to precondition DFT's steps, 4 runs (81 atoms): 98 s to 2.0 min each on 4 vCPUs (AMD EPYC), summing to 7.2 min.", "r²SCAN single point, 13 runs (81 atoms, 1 k-point, charged cell): 23 to 51 s each on 4 vCPUs (AMD EPYC), summing to 6.8 min.", "Together these used 8.1 vCPU-hours."]}}